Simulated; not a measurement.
{"material": "Si₀.₂₁₈₇₅Ge₀.₇₈₁₂₅/Si₀.₄₀₆₂₅Ge₀.₅₉₃₇₅ on Si(001)", "family": "junctions of silicon, germanium and tin", "design": {"substrate": "Si", "face": "001", "first": "Si0.21875Ge0.78125", "second": "Si0.40625Ge0.59375"}, "junction": "Si₀.₂₁₈₇₅Ge₀.₇₈₁₂₅/Si₀.₄₀₆₂₅Ge₀.₅₉₃₇₅ on Si(001)", "substrate": "Si", "face": "001", "method": "VASP. Each layer is strained to the substrate's lattice and relaxed in r²SCAN+rVV10. Its band edges are HSE06's, plus the shift that spin–orbit coupling gives the valence edge in r²SCAN. A superlattice of the two, relaxed in r²SCAN, lines them up. An alloy's conduction edge is the centre of its lowest unfolded valley. Its valence edge comes from the centre of its cell's three top levels, split again by the standard three-band formula, with its parents' calculated splitting under this strain and the cell's own strength of spin–orbit coupling.", "check_against_measurements": {"summary": "Against 19 measured junctions on (001), the barrier for holes missed by 0.10 eV on average, which passed narrowly. Most were measured by only one laboratory each, 17 have pure silicon as one side, and only three differ in tin, by up to 10%. The four barriers for electrons all join silicon to alloys with at most 35% germanium, so those in germanium-rich or tin alloys are unchecked, as are junctions of germanium with its tin alloys, the (110) face and the gaps.", "properties": {"barrier for holes": {"bar": "met", "least_change_taken_as_resolved": "0.2 eV"}, "barrier for electrons": {"bar": "missed, with only four measured junctions against the six needed, though those were 0.05 eV off on average", "least_change_taken_as_resolved": "0.2 eV"}}}, "limits": "The atoms are at rest and the interfaces abrupt. Each layer is taken as coherent and uniform, whether or not it could be grown so. This method's gaps are mostly too small, by up to about 0.3 eV in cubic III–V compounds, 0.5 in cubic II–VI ones and 0.9 in ZnO, so it can close a narrow gap that is really open. Against the centre of the top levels in cells of 256 atoms, in r²SCAN without spin–orbit coupling, an alloy's valence edge was mostly within 0.04 eV, but up to 0.12 too low in alloys of very unlike anions, whose highest, partly localised level lay up to 0.18 above it. The small cell also mixes the valleys, so the conduction edge can lie 0.3 eV above the cell's lowest level, and is then uncertain by about 0.1.", "definition": "A barrier is the step in energy that a carrier meets in passing from the first layer into the second, as the mean of the superlattice's two interfaces. For electrons it is the second layer's conduction edge less the first's, and for holes the first layer's valence edge less the second's.", "barriers_eV": {"HSE06": {"electrons": -0.075, "holes": 0.184}, "HSE06 with spin–orbit coupling": {"electrons": -0.075, "holes": 0.198}}, "alignment_as_calculated": "of type II, with electrons in the second layer and holes in the first, whose edges lie 0.51 eV apart, though its smaller barrier is near enough to zero for the method's error to change the type", "first_layer": {"material": "Si0.21875Ge0.78125", "cell": "one special quasirandom structure of 32 atoms", "unstrained_a_by_Vegards_law_A": 5.602, "mean_strain_in_plane_percent": -3.03, "strain_along_growth_axis_percent": 2.09, "mean_tensile_stress_in_plane_GPa": -5.0, "mean_bond_lengths_A": {"Ge–Ge": 2.412, "Si–Ge": 2.372, "Si–Si": 2.34}, "band_gap_eV": {"HSE06": 0.671, "HSE06 with spin–orbit coupling": 0.59}, "HSE06_valleys_above_conduction_edge_eV": {"Δ": [0.0, 0.0, 0.47], "X": [0.17, 0.16, 0.57], "L": [0.35, 0.33, 0.34, 0.32], "Γ": [1.16]}, "splitting_of_top_two_valence_bands_from_its_parents_under_this_strain_eV": 0.13, "small_cells_own_highest_level_above_the_valence_edge_eV": 0.003, "structure_before_relaxing": {"cell_A": [[7.682, 0.0, 0.0], [0.0, 7.682, 0.0], [0.0, 0.0, 11.533]], "symbols": ["Ge", "Si", "Ge", "Si", "Ge", "Si", "Ge", "Si", "Ge", "Ge", "Si", "Ge", "Ge", "Ge", "Ge", "Ge", "Si", "Si", "Ge", "Ge", "Ge", "Ge", "Ge", "Ge", "Ge", "Ge", "Ge", "Ge", "Ge", "Ge", "Ge", "Ge"], "positions_A": [[0.0, 0.0, 0.721], [1.92, 0.0, 2.162], [1.92, 1.92, 3.604], [0.0, 1.92, 5.046], [0.0, 0.0, 6.487], [1.92, 0.0, 7.929], [1.92, 1.92, 9.371], [0.0, 1.92, 10.812], [0.0, 3.841, 0.721], [1.92, 3.841, 2.162], [1.92, 5.762, 3.604], [0.0, 5.762, 5.046], [0.0, 3.841, 6.487], [1.92, 3.841, 7.929], [1.92, 5.762, 9.371], [0.0, 5.762, 10.812], [3.841, 0.0, 0.721], [5.762, 0.0, 2.162], [5.762, 1.92, 3.604], [3.841, 1.92, 5.046], [3.841, 0.0, 6.487], [5.762, 0.0, 7.929], [5.762, 1.92, 9.371], [3.841, 1.92, 10.812], [3.841, 3.841, 0.721], [5.762, 3.841, 2.162], [5.762, 5.762, 3.604], [3.841, 5.762, 5.046], [3.841, 3.841, 6.487], [5.762, 3.841, 7.929], [5.762, 5.762, 9.371], [3.841, 5.762, 10.812]]}, "structure_after_relaxing": {"cell_A": [[7.682, 0.0, 0.0], [0.0, 7.682, 0.0], [0.0, 0.0, 11.438]], "symbols": ["Ge", "Si", "Ge", "Si", "Ge", "Si", "Ge", "Si", "Ge", "Ge", "Si", "Ge", "Ge", "Ge", "Ge", "Ge", "Si", "Si", "Ge", "Ge", "Ge", "Ge", "Ge", "Ge", "Ge", "Ge", "Ge", "Ge", "Ge", "Ge", "Ge", "Ge"], "positions_A": [[0.005, 0.022, 0.743], [1.936, -0.017, 2.145], [1.898, 1.888, 3.571], [0.004, 1.904, 4.993], [0.029, 0.023, 6.429], [1.912, 0.008, 7.863], [1.898, 1.886, 9.303], [0.01, 1.905, 10.734], [0.011, 3.815, 0.692], [1.913, 3.858, 2.17], [1.919, 5.792, 3.542], [0.029, 5.779, 4.969], [0.003, 3.82, 6.392], [1.915, 3.835, 7.868], [1.921, 5.797, 9.277], [0.005, 5.773, 10.73], [3.836, 0.002, 0.77], [5.745, 0.009, 2.122], [5.786, 1.884, 3.574], [3.839, 1.909, 4.998], [3.811, -0.0, 6.456], [5.769, 0.004, 7.859], [5.784, 1.913, 9.33], [3.831, 1.882, 10.757], [3.832, 3.84, 0.72], [5.77, 3.832, 2.144], [5.762, 5.797, 3.544], [3.811, 5.775, 4.974], [3.838, 3.843, 6.422], [5.766, 3.836, 7.864], [5.761, 5.769, 9.301], [3.836, 5.801, 10.754]]}}, "second_layer": {"material": "Si0.40625Ge0.59375", "cell": "one special quasirandom structure of 32 atoms", "unstrained_a_by_Vegards_law_A": 5.561, "mean_strain_in_plane_percent": -2.32, "strain_along_growth_axis_percent": 1.48, "mean_tensile_stress_in_plane_GPa": -3.8, "mean_bond_lengths_A": {"Ge–Ge": 2.416, "Si–Ge": 2.373, "Si–Si": 2.342}, "band_gap_eV": {"HSE06": 0.78, "HSE06 with spin–orbit coupling": 0.713}, "HSE06_valleys_above_conduction_edge_eV": {"Δ": [0.0, 0.0, 0.33], "X": [0.15, 0.14, 0.42], "L": [0.51, 0.53, 0.53, 0.53], "Γ": [1.61]}, "splitting_of_top_two_valence_bands_from_its_parents_under_this_strain_eV": 0.105, "small_cells_own_highest_level_above_the_valence_edge_eV": 0.003, "structure_before_relaxing": {"cell_A": [[7.682, 0.0, 0.0], [0.0, 7.682, 0.0], [0.0, 0.0, 11.37]], "symbols": ["Si", "Si", "Ge", "Ge", "Ge", "Si", "Si", "Ge", "Ge", "Ge", "Ge", "Ge", "Ge", "Si", "Ge", "Ge", "Si", "Ge", "Si", "Ge", "Ge", "Si", "Ge", "Si", "Si", "Ge", "Ge", "Si", "Ge", "Ge", "Si", "Si"], "positions_A": [[0.0, 0.0, 0.711], [1.92, 0.0, 2.132], [1.92, 1.92, 3.553], [0.0, 1.92, 4.974], [0.0, 0.0, 6.396], [1.92, 0.0, 7.817], [1.92, 1.92, 9.238], [0.0, 1.92, 10.659], [0.0, 3.841, 0.711], [1.92, 3.841, 2.132], [1.92, 5.762, 3.553], [0.0, 5.762, 4.974], [0.0, 3.841, 6.396], [1.92, 3.841, 7.817], [1.92, 5.762, 9.238], [0.0, 5.762, 10.659], [3.841, 0.0, 0.711], [5.762, 0.0, 2.132], [5.762, 1.92, 3.553], [3.841, 1.92, 4.974], [3.841, 0.0, 6.396], [5.762, 0.0, 7.817], [5.762, 1.92, 9.238], [3.841, 1.92, 10.659], [3.841, 3.841, 0.711], [5.762, 3.841, 2.132], [5.762, 5.762, 3.553], [3.841, 5.762, 4.974], [3.841, 3.841, 6.396], [5.762, 3.841, 7.817], [5.762, 5.762, 9.238], [3.841, 5.762, 10.659]]}, "structure_after_relaxing": {"cell_A": [[7.682, 0.0, 0.0], [0.0, 7.682, 0.0], [0.0, 0.0, 11.286]], "symbols": ["Si", "Si", "Ge", "Ge", "Ge", "Si", "Si", "Ge", "Ge", "Ge", "Ge", "Ge", "Ge", "Si", "Ge", "Ge", "Si", "Ge", "Si", "Ge", "Ge", "Si", "Ge", "Si", "Si", "Ge", "Ge", "Si", "Ge", "Ge", "Si", "Si"], "positions_A": [[0.024, -0.001, 0.719], [1.932, -0.008, 2.062], [1.927, 1.886, 3.486], [-0.023, 1.912, 4.922], [-0.003, 0.004, 6.411], [1.936, 0.024, 7.786], [1.956, 1.916, 9.161], [0.034, 1.887, 10.569], [-0.005, 3.842, 0.695], [1.959, 3.85, 2.084], [1.955, 5.797, 3.511], [0.012, 5.769, 4.946], [0.027, 3.835, 6.382], [1.934, 3.816, 7.79], [1.951, 5.764, 9.164], [-0.022, 5.796, 10.573], [3.818, 0.003, 0.673], [5.752, 0.025, 2.083], [5.753, 1.914, 3.515], [3.862, 1.908, 4.926], [3.843, -0.022, 6.376], [5.745, -0.026, 7.791], [5.728, 1.888, 9.188], [3.81, 1.914, 10.591], [3.845, 3.839, 0.648], [5.722, 3.815, 2.107], [5.728, 5.766, 3.539], [3.829, 5.774, 4.95], [3.814, 3.862, 6.346], [5.75, 3.87, 7.797], [5.732, 5.794, 9.192], [3.86, 5.77, 10.595]]}}, "superlattice_before_relaxing": {"cell_A": [[7.682, 0.0, 0.0], [0.0, 7.682, 0.0], [0.0, 0.0, 34.087]], "symbols": ["Ge", "Si", "Ge", "Si", "Ge", "Si", "Ge", "Si", "Ge", "Ge", "Si", "Ge", "Ge", "Ge", "Ge", "Ge", "Si", "Si", "Ge", "Ge", "Ge", "Ge", "Ge", "Ge", "Ge", "Ge", "Ge", "Ge", "Ge", "Ge", "Ge", "Ge", "Ge", "Si", "Ge", "Si", "Ge", "Ge", "Si", "Ge", "Si", "Si", "Ge", "Ge", "Ge", "Ge", "Ge", "Ge", "Si", "Si", "Ge", "Ge", "Ge", "Si", "Si", "Ge", "Ge", "Ge", "Ge", "Ge", "Ge", "Si", "Ge", "Ge", "Si", "Ge", "Si", "Ge", "Ge", "Si", "Ge", "Si", "Si", "Ge", "Ge", "Si", "Ge", "Ge", "Si", "Si", "Si", "Si", "Ge", "Ge", "Ge", "Ge", "Ge", "Ge", "Si", "Ge", "Si", "Ge", "Si", "Ge", "Ge", "Si"], "positions_A": [[0.005, 0.022, 0.743], [1.936, 7.665, 2.145], [1.898, 1.888, 3.571], [0.004, 1.904, 4.993], [0.029, 0.023, 6.429], [1.912, 0.008, 7.863], [1.898, 1.886, 9.303], [0.01, 1.905, 10.734], [0.011, 3.815, 0.692], [1.913, 3.858, 2.17], [1.919, 5.792, 3.542], [0.029, 5.779, 4.969], [0.003, 3.82, 6.392], [1.915, 3.835, 7.868], [1.921, 5.797, 9.277], [0.005, 5.773, 10.73], [3.836, 0.002, 0.77], [5.745, 0.009, 2.122], [5.786, 1.884, 3.574], [3.839, 1.909, 4.998], [3.811, 7.682, 6.456], [5.769, 0.004, 7.859], [5.784, 1.913, 9.33], [3.831, 1.882, 10.757], [3.832, 3.84, 0.72], [5.77, 3.832, 2.144], [5.762, 5.797, 3.544], [3.811, 5.775, 4.974], [3.838, 3.843, 6.422], [5.766, 3.836, 7.864], [5.761, 5.769, 9.301], [3.836, 5.801, 10.754], [0.005, 0.022, 12.181], [1.936, 7.665, 13.584], [1.898, 1.888, 15.009], [0.004, 1.904, 16.432], [0.011, 3.815, 12.13], [1.913, 3.858, 13.608], [1.919, 5.792, 14.98], [0.029, 5.779, 16.408], [3.836, 0.002, 12.208], [5.745, 0.009, 13.56], [5.786, 1.884, 15.013], [3.839, 1.909, 16.437], [3.832, 3.84, 12.159], [5.77, 3.832, 13.583], [5.762, 5.797, 14.983], [3.811, 5.775, 16.413], [0.024, 7.681, 17.876], [1.932, 7.674, 19.219], [1.927, 1.886, 20.644], [7.659, 1.912, 22.08], [7.679, 0.004, 23.569], [1.936, 0.024, 24.944], [1.956, 1.916, 26.319], [0.034, 1.887, 27.726], [7.677, 3.842, 17.852], [1.959, 3.85, 19.241], [1.955, 5.797, 20.668], [0.012, 5.769, 22.103], [0.027, 3.835, 23.539], [1.934, 3.816, 24.948], [1.951, 5.764, 26.322], [7.66, 5.796, 27.731], [3.818, 0.003, 17.831], [5.752, 0.025, 19.24], [5.753, 1.914, 20.673], [3.862, 1.908, 22.084], [3.843, 7.66, 23.533], [5.745, 7.656, 24.948], [5.728, 1.888, 26.345], [3.81, 1.914, 27.749], [3.845, 3.839, 17.805], [5.722, 3.815, 19.264], [5.728, 5.766, 20.696], [3.829, 5.774, 22.107], [3.814, 3.862, 23.504], [5.75, 3.87, 24.955], [5.732, 5.794, 26.35], [3.86, 5.77, 27.752], [0.024, 7.681, 29.162], [1.932, 7.674, 30.505], [1.927, 1.886, 31.93], [7.659, 1.912, 33.366], [7.677, 3.842, 29.138], [1.959, 3.85, 30.527], [1.955, 5.797, 31.955], [0.012, 5.769, 33.389], [3.818, 0.003, 29.117], [5.752, 0.025, 30.526], [5.753, 1.914, 31.959], [3.862, 1.908, 33.37], [3.845, 3.839, 29.091], [5.722, 3.815, 30.551], [5.728, 5.766, 31.982], [3.829, 5.774, 33.393]]}, "superlattice_after_relaxing": {"cell_A": [[7.682, 0.0, 0.0], [0.0, 7.682, 0.0], [0.0, 0.0, 34.087]], "symbols": ["Ge", "Si", "Ge", "Si", "Ge", "Si", "Ge", "Si", "Ge", "Ge", "Si", "Ge", "Ge", "Ge", "Ge", "Ge", "Si", "Si", "Ge", "Ge", "Ge", "Ge", "Ge", "Ge", "Ge", "Ge", "Ge", "Ge", "Ge", "Ge", "Ge", "Ge", "Ge", "Si", "Ge", "Si", "Ge", "Ge", "Si", "Ge", "Si", "Si", "Ge", "Ge", "Ge", "Ge", "Ge", "Ge", "Si", "Si", "Ge", "Ge", "Ge", "Si", "Si", "Ge", "Ge", "Ge", "Ge", "Ge", "Ge", "Si", "Ge", "Ge", "Si", "Ge", "Si", "Ge", "Ge", "Si", "Ge", "Si", "Si", "Ge", "Ge", "Si", "Ge", "Ge", "Si", "Si", "Si", "Si", "Ge", "Ge", "Ge", "Ge", "Ge", "Ge", "Si", "Ge", "Si", "Ge", "Si", "Ge", "Ge", "Si"], "positions_A": [[0.0, -0.001, 0.754], [1.941, 7.661, 2.14], [1.901, 1.889, 3.56], [0.004, 1.905, 4.983], [0.031, 0.025, 6.425], [1.91, 0.01, 7.865], [1.896, 1.886, 9.307], [0.011, 1.905, 10.742], [0.005, 3.84, 0.698], [1.92, 3.861, 2.157], [1.924, 5.79, 3.539], [0.032, 5.778, 4.967], [0.004, 3.817, 6.389], [1.914, 3.833, 7.87], [1.919, 5.797, 9.279], [0.005, 5.773, 10.737], [3.84, -0.02, 0.76], [5.74, 0.0, 2.125], [5.782, 1.885, 3.566], [3.838, 1.91, 4.996], [3.809, 7.684, 6.459], [5.77, 0.006, 7.861], [5.786, 1.913, 9.335], [3.83, 1.884, 10.76], [3.836, 3.859, 0.692], [5.762, 3.839, 2.141], [5.757, 5.796, 3.553], [3.808, 5.774, 4.981], [3.837, 3.841, 6.424], [5.768, 3.835, 7.865], [5.762, 5.768, 9.304], [3.835, 5.798, 10.756], [0.006, 0.023, 12.19], [1.943, 7.664, 13.588], [1.902, 1.88, 15.021], [0.002, 1.876, 16.438], [0.012, 3.814, 12.139], [1.911, 3.858, 13.625], [1.925, 5.797, 14.992], [0.023, 5.811, 16.407], [3.834, 0.002, 12.206], [5.738, 0.01, 13.559], [5.78, 1.877, 15.021], [3.84, 1.908, 16.464], [3.83, 3.839, 12.17], [5.771, 3.829, 13.593], [5.757, 5.803, 14.981], [3.818, 5.775, 16.433], [0.02, 7.7, 17.848], [1.919, 7.683, 19.214], [1.921, 1.887, 20.646], [7.655, 1.913, 22.08], [7.679, 0.006, 23.571], [1.938, 0.025, 24.942], [1.957, 1.918, 26.317], [0.037, 1.891, 27.729], [7.68, 3.825, 17.797], [1.942, 3.842, 19.231], [1.942, 5.797, 20.654], [0.016, 5.769, 22.111], [0.028, 3.834, 23.542], [1.936, 3.815, 24.945], [1.952, 5.763, 26.32], [7.66, 5.793, 27.733], [3.821, -0.004, 17.864], [5.763, 0.015, 19.242], [5.76, 1.919, 20.656], [3.868, 1.91, 22.072], [3.844, 7.66, 23.525], [5.744, 7.655, 24.948], [5.728, 1.889, 26.344], [3.809, 1.915, 27.745], [3.842, 3.846, 17.825], [5.738, 3.827, 19.248], [5.741, 5.763, 20.701], [3.825, 5.774, 22.092], [3.814, 3.864, 23.495], [5.748, 3.872, 24.952], [5.732, 5.794, 26.349], [3.861, 5.769, 27.748], [0.027, 7.682, 29.16], [1.938, 7.67, 30.499], [1.938, 1.88, 31.923], [7.668, 1.904, 33.348], [7.677, 3.843, 29.154], [1.971, 3.855, 30.535], [1.969, 5.806, 31.965], [0.001, 5.776, 33.363], [3.817, 0.004, 29.106], [5.747, 0.03, 30.513], [5.743, 1.901, 31.967], [3.854, 1.87, 33.396], [3.846, 3.838, 29.087], [5.711, 3.81, 30.562], [5.714, 5.779, 31.972], [3.84, 5.807, 33.424]]}, "run_times": ["r²SCAN+rVV10 relaxation of a strained layer in VASP, 2 runs (32 atoms): 1,162 to 1,744 s each on 16 vCPUs (AMD EPYC).", "r²SCAN and HSE06 levels of a strained layer in VASP, 2 runs (32 atoms): 2,318 to 2,555 s each on 16 vCPUs (AMD EPYC).", "r²SCAN levels of a strained layer, without and with spin–orbit coupling, in VASP, 2 runs (32 atoms): 605 to 654 s each on 16 vCPUs (AMD EPYC, Intel Xeon).", "r²SCAN relaxation of the superlattice in VASP (96 atoms): 1,093 s on 60 vCPUs (AMD EPYC)."]}